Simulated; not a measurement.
{"formula": "Ti5CoAs2", "space_group": "I4/mcm", "property": "relaxed structure and formation energy", "method": {"name": "r²SCAN", "program": "dft", "known_error": "On magnetic metals in our tests, it missed measured formation enthalpies by 0.08 eV per atom and volumes by 2% on average. Its competing phases and elements may have used any of our builds. Put on one zero, their energies agreed within 0.13 meV per atom in nine of ten, but about one magnetic run in fifty ended in another state."}, "notes": ["A learned potential took the relaxation's first steps, and DFT finished it. No distortion of lower symmetry was looked for, except any that an order of spins or orbitals brings, so the crystal may be unstable against one.", "The hull is built from a list of measured and predicted phases of these elements, in the same method. Most of those were relaxed by a learned potential and then loosely by DFT, which in a few left the potential's cell as it was.", "In our tests the cohesive energies of 22 transition metals missed by 0.4 eV per atom on average, and a compound carries its elements' errors in proportion.", "The states at the Fermi level are averaged over about 0.1 eV.", "A label such as Ti1 counts that element's sites, in the structure's order.", "The formation energy is relative to ω-Ti (lower in r²SCAN than its usual form), ferromagnetic fcc Co (lower in r²SCAN than its usual form) and black As (not its usual form).", "Our list of phases has no other structure of this formula, so none was compared.", "r²SCAN puts the magnetic metals Cr, Fe and Co too low in energy beside many of their compounds, so one that has been made can seem unstable, most of all where that element is among its competing phases. In our tests, the formation energies of CoSb, Co₂P, Zr₂Co, HfCo₂, FeGe, FeSi and Cr₃Si lay about 0.1 to 0.2 eV per atom above measured ones, but those of Pt's alloys with Cr or Fe (CrPt₃, FePt, FePt₃ and Fe₃Pt) lay about as far below.", "r²SCAN can give a metal moments that are too large, or that the real one lacks, and can choose the wrong order."], "values": {"formation_energy_eV_per_atom": -0.737, "energy_above_hull_meV_per_atom": 68, "cohesive_energy_eV_per_atom": 4.97, "band_gap_eV": 0.0, "states_at_fermi_level_per_eV_per_atom": 0.9, "unenhanced_sommerfeld_coefficient_mJ_per_K2_per_mol_of_atoms": 2.13, "density_g_per_cm3": 6.09, "volume_Å3_per_atom": 15.26, "magnetic_order": "ferromagnetic", "kind_of_order_is_decided_in_this_method": true, "net_moment_μB_per_formula_unit": 1.77, "dimensions_of_bonding": 3, "is_polar": false, "nearest_neighbours_Å": {"Co–Co": 2.52, "Ti–Ti": 2.52, "Ti–Co": 2.54, "Ti–As": 2.57}, "neighbours": {"Ti1": "10 Ti (2 at 2.52 and 8 at 3.20 Å) and 4 As at 2.57 Å [TiAs₄ tetrahedron, angles 104 to 121°]", "Ti2": "2 Co at 2.54 Å, 4 As (1 at 2.63, 1 at 2.65 and 2 at 2.94 Å) and 9 Ti at 2.94 to 3.20 Å", "Co": "2 Co at 2.52 Å and 8 Ti at 2.54 Å", "As": "10 Ti at 2.57 to 2.94 Å"}, "lowest_mixture_of_other_formulas": [{"formula": "Ti2As", "space_group": "Pnma", "share_of_atoms": 0.75, "formation_energy_eV_per_atom": -0.938, "structure_is_from": "OQMD"}, {"formula": "TiCo", "space_group": "Pm-3m", "share_of_atoms": 0.25, "formation_energy_eV_per_atom": -0.408, "structure_is_from": "the Materials Project"}], "energy_above_that_mixture_meV_per_atom": 68}, "structure": {"cell": {"a": 9.84, "c": 5.044}, "sites": [["Ti", "4b", 0, 0.5, 0.25], ["Ti", "16k", 0.0764, 0.2109, 0], ["Co", "4a", 0, 0, 0.25], ["As", "8h", 0.1609, 0.6609, 0]], "relaxed_in": "r²SCAN", "before_relaxation": {"source": "a calculated one, made by putting other elements into a structure from the Materials Project or the Crystallography Open Database and relaxing it with the learned potential PET-OMat", "space_group": "I4/mcm", "cell": {"a": 9.858, "c": 5.076}, "sites": [["Ti", "4b", 0, 0.5, 0.25], ["Ti", "16k", 0.074, 0.2103, 0], ["Co", "4a", 0, 0, 0.25], ["As", "8h", 0.1618, 0.6618, 0]]}}, "notes_on_the_results": {"notes": ["Through its 4 As, Ti1 shares edges with 10 Ti, and corners with 16 Ti (Ti–As–Ti 121 to 136°). Through its 4 As, Ti2 shares a face with 1 Ti, edges with 8 Ti, and corners with 17 Ti (Ti–As–Ti 72 to 168°). That count leaves out Co."]}, "run_times": {"relaxation_and_ground_state": ["The learned potential PET-OMat, first guess at the structure, which DFT may not use (16 atoms): 11 s on 4 vCPUs (AMD EPYC).", "r²SCAN single point, 5 runs (16 atoms): from 20 s (45 k-points, spin-polarised) to 57 s (180 k-points, spin-polarised, light settings) on 4 vCPUs (AMD EPYC), summing to 3.0 min.", "r²SCAN single point, 11 runs (spin-polarised): from 22 s (16 atoms, 360 k-points) to 3.3 min (64 atoms, 96 k-points) on 16 vCPUs (AMD EPYC), summing to 12 min.", "r²SCAN relaxation, 4 runs (spin-polarised): from 25 s (16 atoms, 160 k-points, 6 steps) to 3.7 min (64 atoms, 40 k-points, 5 steps) on 16 vCPUs (AMD EPYC), summing to 7.8 min.", "r²SCAN single point with band energies (16 atoms, 384 k-points, bands at 129 k-points, spin-polarised): 46 s on 16 vCPUs (AMD EPYC).", "Together these used 5.7 vCPU-hours."]}}